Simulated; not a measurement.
{"formula": "Bi6Cu3S10I", "space_group": "Pnma", "property": "relaxed structure and ground state", "method": {"name": "SCAN", "program": "VASP 6.6.1", "in_general": "The crystal is relaxed with density functional theory in VASP, a plane-wave PAW code, using SCAN, a meta-GGA functional, with spin. DFT starts from a learned potential's guess (PET-MAD or PET-OMat) where that lies near the starting structure, and from the starting structure too where the guess goes far. A few collinear magnetic orders are tried wherever a moment survives, and the relaxation keeps the starting symmetry unless such an order lowers it. All this is at 0 K, for perfectly ordered crystals, without zero-point energy, spin–orbit coupling, a Hubbard U or long-range dispersion forces. VASP gives the energies, forces and stresses, and our own optimiser moves the atoms and the cell, with the stress corrected for the finite cutoff.", "caveats": ["Spin–orbit coupling, which is left out, may narrow or close this gap. In our tests on 266 insulators with bismuth, pooled over methods from PBE and r²SCAN to hybrids and G₀W₀, it took 0.45 eV off the gap in the median, and up to 1.7."]}, "structure": {"cell": {"a": 17.589, "b": 3.993, "c": 27.388}, "sites": [["Bi", "4c", 0.0121, 0.25, 0.1479], ["Bi", "4c", 0.1351, 0.25, 0.7412], ["Bi", "4c", 0.2427, 0.25, 0.3449], ["Bi", "4c", 0.3393, 0.25, 0.0744], ["Bi", "4c", 0.4011, 0.25, 0.5071], ["Bi", "4c", 0.4541, 0.25, 0.9374], ["Cu", "4c", 0.0516, 0.25, 0.3126], ["Cu", "4c", 0.3178, 0.25, 0.6151], ["Cu", "4c", 0.3397, 0.25, 0.7504], ["S", "4c", 0.0313, 0.25, 0.9467], ["S", "4c", 0.0822, 0.25, 0.5121], ["S", "4c", 0.1348, 0.25, 0.0786], ["S", "4c", 0.1468, 0.25, 0.8372], ["S", "4c", 0.1958, 0.25, 0.6348], ["S", "4c", 0.2386, 0.25, 0.2491], ["S", "4c", 0.3795, 0.25, 0.8298], ["S", "4c", 0.4001, 0.25, 0.6791], ["S", "4c", 0.4711, 0.25, 0.2513], ["S", "4c", 0.4781, 0.25, 0.1158], ["I", "4c", 0.2518, 0.25, 0.955]], "relaxed_in": "SCAN", "starting_structure": "a measured one from the Crystallography Open Database", "before_relaxation": {"space_group": "Pnma", "cell": {"a": 17.476, "b": 4.008, "c": 27.391}, "sites": [["Bi", "4c", 0.0088, 0.25, 0.1457], ["Bi", "4c", 0.136, 0.25, 0.7421], ["Bi", "4c", 0.2433, 0.25, 0.345], ["Bi", "4c", 0.336, 0.25, 0.0738], ["Bi", "4c", 0.3998, 0.25, 0.5067], ["Bi", "4c", 0.4566, 0.25, 0.9375], ["Cu", "4c", 0.0509, 0.25, 0.3115], ["Cu", "4c", 0.3174, 0.25, 0.6191], ["Cu", "4c", 0.3503, 0.25, 0.7523], ["S", "4c", 0.0297, 0.25, 0.9464], ["S", "4c", 0.0836, 0.25, 0.5116], ["S", "4c", 0.1372, 0.25, 0.0764], ["S", "4c", 0.1425, 0.25, 0.8371], ["S", "4c", 0.1929, 0.25, 0.635], ["S", "4c", 0.24, 0.25, 0.2498], ["S", "4c", 0.3757, 0.25, 0.834], ["S", "4c", 0.4068, 0.25, 0.679], ["S", "4c", 0.4705, 0.25, 0.2522], ["S", "4c", 0.4746, 0.25, 0.1147], ["I", "4c", 0.2506, 0.25, 0.9546]]}}, "values": {"volume_Å3_per_atom": 24.05, "density_g_per_cm3": 6.53, "formation_energy_eV_per_atom": -0.293, "band_gap_eV": 0.69, "least_direct_gap_eV": 0.69, "magnetic_order": "none"}, "measured": ["Measured at an unlisted temperature: a = 17.476 Å, b = 4.008 Å and c = 27.391 Å (Liang et al., Journal of Solid State Chemistry, 2015; COD 1561613). The relaxed volume is 0.3% larger. In the measured cell, the relaxed fractional coordinates put every atom within 0.20 Å of its measured place."], "notes_on_the_results": {"notes": ["Relaxed Bi₆Cu₃S₁₀I: space group Pnma, 80 atoms in the primitive cell, 24.05 Å³ per atom, 6.53 g/cm³", "Neighbours: Bi1 has 8 S (4 at 2.67 to 2.87 and 4 at 3.36 to 3.46 Å). Bi2 has 6 S at 2.64 to 3.10 Å [BiS₆ octahedron, uneven bonds, angles 79 to 109°]. Bi3 has 5 S (1 at 2.62, 2 at 2.79 and 2 at 2.96 Å), 3 Cu (1 at 3.47 and 2 at 3.57 Å) and 2 I at 3.62 Å. Bi4 has 5 S (2 at 2.67, 1 at 2.69 and 2 at 2.97 Å), 2 Cu at 3.59 Å and 1 I at 3.61 Å [1 more S at 3.60 Å]. Bi5 has 5 S (1 at 2.62, 2 at 2.85 and 2 at 2.87 Å), 1 Cu at 3.30 Å and 2 I at 3.64 Å. Bi6 has 6 S at 2.64 to 3.23 Å and 1 I at 3.59 Å. Cu1 and Cu3 have 4 S at 2.22 to 2.43 Å [CuS₄, with angles of 97 to 134°]. Cu2 has 4 S (1 at 2.21, 1 at 2.27 and 2 at 2.38 Å) and 1 Bi at 3.30 Å [CuS₄, with angles of 96, 114, 115 and 116°]. S1 has 5 Bi (1 at 2.62, 2 at 2.85 and 2 at 3.36 Å). S2 has 5 Bi (1 at 2.64, 2 at 2.93 and 2 at 2.97 Å). S3 has 2 Cu at 2.38 Å (114° apart) and 3 Bi at 2.87 Å. S4 has 3 Bi (1 at 2.64 and 2 at 2.79 Å). S5 has 1 Cu at 2.21 Å and 3 Bi (2 at 2.67 and 1 at 3.10 Å). S6 has 2 Cu at 2.43 Å and 3 Bi (1 at 2.62 and 2 at 3.00 Å). S7 has 3 Cu (1 at 2.28 and 2 at 2.38 Å) and 3 Bi (2 at 2.96 and 1 at 3.23 Å). S8 has 2 Cu at 2.22 and 2.27 Å (112° apart) and 2 Bi at 2.67 Å. S9 and S10 have 1 Cu at 2.25 to 2.35 Å and 3 Bi at 2.69 to 2.85 Å. I has 6 Bi at 3.59 to 3.64 Å. The shortest Cu–Cu distance is 3.25 Å and Bi–Bi 3.99 Å.", "Formation energy: −0.293 eV per atom, from rhombohedral Bi (space group R-3m), fcc Cu (space group Fm-3m), orthorhombic S₈ (space group Fddd) and solid I₂ (space group Cmce).", "Magnetism: no moments survive from a start with parallel spins.", "Band gap (SCAN): 0.69 eV, direct, at Γ. Spin–orbit coupling, which is left out, may narrow or close this gap. In our tests on 266 insulators with bismuth, pooled over methods from PBE and r²SCAN to hybrids and G₀W₀, it took 0.45 eV off the gap in the median, and up to 1.7."]}, "run_times": {"this_calculation": ["The learned potential PET-MAD, first guess at the structure, which DFT may not use (80 atoms): 14 s on 4 vCPUs (AMD EPYC).", "VASP, SCAN single point (80 atoms, 5 k-points, spin-polarised, light settings): 62 min on 16 vCPUs (AMD EPYC).", "VASP, SCAN single point (80 atoms, 32 k-points): 6.1 h on 32 vCPUs (AMD EPYC).", "The learned potential PET-OMat, finite-difference Hessian to precondition DFT's relaxation, 2 runs (80 atoms): 17 to 18 s each on 4 vCPUs (Intel Xeon).", "VASP, SCAN relaxation, 2 runs (80 atoms): 4.5 h (12 k-points, 7 steps) and 9.8 h (8 k-points, 12 steps) on 32 vCPUs.", "VASP, SCAN single point with band energies (80 atoms, 12 k-points, bands at 40 k-points): 4.5 h on 32 vCPUs (Intel Xeon).", "Together these used 816 vCPU-hours."]}}